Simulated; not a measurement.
{"formula": "Sc2MgPd4Ga", "space_group": "R-3m", "property": "electric field gradients and quadrupole couplings", "method": {"name": "r²SCAN", "program": "our DFT code", "known_error": "In our tests on 74 crystals, 83 quadrupole couplings of various elements lay typically 10% from the measured ones, and within 25% four times in five, though small ones can be far off."}, "notes": ["The gradients are for atoms at rest. Vzz is the tensor's principal value of largest size. A coupling is the size of eQVzz/h, for the isotope's tabulated quadrupole moment Q (Stone, IAEA, INDC(NDS)-0833, 2021). A site's number counts its element's sites in the structure's order."], "caution": "Some of these results are doubtful; see the notes after them.", "values": {"sites": {"Sc": {"Vzz_1e21_V_per_m2": 0.12, "asymmetry": 0.0, "isotope": "45Sc", "quadrupole_coupling_size_MHz": 0.634, "highest_NQR_line_MHz": 0.136}, "Mg": {"Vzz_1e21_V_per_m2": 0.06, "asymmetry": 0.0, "isotope": "25Mg", "quadrupole_coupling_size_MHz": 0.286, "highest_NQR_line_MHz": 0.086}, "Pd1": {"Vzz_1e21_V_per_m2": 3.02, "asymmetry": 0.0, "isotope": "105Pd", "quadrupole_coupling_size_MHz": 48.2, "highest_NQR_line_MHz": 14.4}, "Pd2": {"Vzz_1e21_V_per_m2": -2.73, "asymmetry": 0.0, "isotope": "105Pd", "quadrupole_coupling_size_MHz": 43.6, "highest_NQR_line_MHz": 13.1}, "Ga": {"Vzz_1e21_V_per_m2": -0.12, "asymmetry": 0.0, "Vzz_axis": "along c (towards a neighbouring Pd)", "isotope": "69Ga", "quadrupole_coupling_size_MHz": 0.488, "highest_NQR_line_MHz": 0.244}}}, "structure": {"cell": {"a": 4.522, "c": 22.156}, "sites": [["Sc", "6c", 0, 0, 0.2483], ["Mg", "3a", 0, 0, 0], ["Pd", "6c", 0, 0, 0.1261], ["Pd", "6c", 0, 0, 0.3765], ["Ga", "3b", 0, 0, 0.5]], "relaxed_in": "r²SCAN", "starting_structure": "a calculated one from the Alexandria database"}, "ground_state": {"method": "r²SCAN", "program": "our DFT code", "energy_above_hull_meV_per_atom": 11, "magnetic_order": "none"}, "notes_on_the_results": {"notes": ["At Ga, a coarser mesh of k-points changes the gradient by 19%.", "By Löwdin's projections, Ga's p orbital along the axis of Vzz holds 0.91 electrons, and the two across it 0.90 each on average. These counts move charge from anions to cations, so they compare only between sites with like neighbours, and to about 0.03 electron. In our tests an imbalance of under 0.2 electron followed the gradient poorly.", "The gradient at Pd1 and Pd2 is what is left of large parts that cancel. In our repeats of gradients over 0.3 × 10²¹ V/m² that passed our other checks, our DFT code's and VASP's sizes differed by over a quarter at 3 of 36 sites of Pd and 12 of 55 of Pt.", "At Sc, Mg, Pd1 and Pd2, a coarser mesh of k-points may change the gradient by up to a quarter, or by 0.04 × 10²¹ V/m² where it is small."]}, "run_times": {"this_property": ["Our DFT code, r²SCAN single point with electric field gradients (8 atoms, 2,916 k-points): 16 s on 16 vCPUs (AMD EPYC).", "Our DFT code, r²SCAN single point with electric field gradients (8 atoms, 1,372 k-points): 19 s on 4 vCPUs (AMD EPYC).", "Our DFT code, r²SCAN single point (8 atoms, 864 k-points): 28 s on 4 vCPUs (AMD EPYC).", "Together these used 7.4 vCPU-minutes."]}}